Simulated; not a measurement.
{"formula": "LiZnRhF6", "space_group": "P4_2nm", "property": "electric field gradients and quadrupole couplings", "method": {"name": "r²SCAN", "program": "dft", "known_error": "In our tests on 74 crystals, 83 quadrupole couplings of various elements lay typically 10% from the measured ones, and within 25% four times in five, though small ones can be far off."}, "notes": ["The gradients are for atoms at rest. Vzz is the tensor's principal value of largest size. A coupling is the size of eQVzz/h, for the isotope's tabulated quadrupole moment Q (Stone, IAEA, INDC(NDS)-0833, 2021). A site's number counts its element's sites in the structure's order.", "The remaining notes are on the crystal's structure and ground state.", "In our tests on compounds of Rh, Ir, Pd, Pt or Au with oxygen or a halogen, the gap in r²SCAN was typically 30 to 50% narrower than HSE06's, which may itself be too wide."], "values": {"sites": {"Li": {"Vzz_1e21_V_per_m2": -0.028, "asymmetry": 0.76, "isotope": "7Li", "quadrupole_coupling_size_MHz": 0.027, "highest_NQR_line_MHz": 0.015}, "Zn": {"Vzz_1e21_V_per_m2": 1.8, "asymmetry": 0.22, "Vzz_axis": "at right angles to c", "isotope": "67Zn", "quadrupole_coupling_size_MHz": 5.32, "highest_NQR_line_MHz": 1.58}, "Rh": {"Vzz_1e21_V_per_m2": 3.32, "asymmetry": 0.2}, "F1": {"Vzz_1e21_V_per_m2": 13.1, "asymmetry": 0.77}, "F2": {"Vzz_1e21_V_per_m2": 14.4, "asymmetry": 0.5}, "F3": {"Vzz_1e21_V_per_m2": 14.8, "asymmetry": 0.49}}}, "structure": {"cell": {"a": 4.661, "c": 9.249}, "sites": [["Li", "2a", 0, 0, 0], ["Zn", "2a", 0, 0, 0.3302], ["Rh", "2a", 0, 0, 0.6661], ["F", "4c", 0.1945, 0.1945, 0.5022], ["F", "4c", 0.1944, 0.1944, 0.8304], ["F", "4c", 0.1991, 0.1991, 0.1648]], "relaxed_in": "r²SCAN", "starting_structure": "a calculated one from the Materials Project"}, "ground_state": {"method": "r²SCAN", "program": "dft", "energy_above_hull_meV_per_atom": 0, "magnetic_order": "none"}, "run_times": {"this_property": ["r²SCAN single point with electric field gradients (18 atoms, 192 k-points): 23 s on 4 vCPUs (Intel Xeon)."]}}